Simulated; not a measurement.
{"formula": "PbMn2OsO8", "space_group": "Cmmm", "property": "magnetic ground state among collinear orders", "method": {"name": "r²SCAN+U (U = 1.7 eV on Mn)", "program": "dft", "known_error": "On oxides and halides with a U in our tests, it told rightly whether a magnet has a net moment or is an antiferromagnet in 158 of 184, missed measured ordered moments by 0.3 μB on average, and gave an order to 10 of 11 that really have none. Its competing phases and elements may have used any of our builds. Put on one zero, their energies agreed within 0.13 meV per atom in nine of ten, but about one magnetic run in fifty ended in another state."}, "notes": ["The moments are spins alone, and a site's is that within a sphere whose radius is about 0.4 of its atom's shortest bond. That holds only a third to three quarters of a 4d or 5d ion's spin.", "A label such as O1 counts that element's sites, in the structure's order.", "The values with spin–orbit coupling rest on a further run, with no atom moved and the spins started along c. All the others leave it out.", "The magnetic orders were compared without spin–orbit coupling, which is strong on Os, and can change which is lowest."], "caution": "Some of these results are doubtful; see the notes after them.", "values": {"magnetic_order": "antiferromagnetic", "kind_of_order_is_decided_in_this_method": true, "net_moment_μB_per_formula_unit": 0.0, "site_moments_μB": {"Mn": [3.24, -3.24], "Os": [0.36, -0.36], "O1": [0.03, -0.03], "O2": [0.09, -0.09], "O3": [0.09, -0.09]}, "with_spin_orbit": {"sizes_of_spin_moments_μB": {"Mn": 3.23, "Os": 0.3}}, "without_it_on_the_same_k_points": {"sizes_of_spin_moments_μB": {"Mn": 3.24, "Os": 0.35}}, "list_of_orders": [{"order": "the ground state's order (spins opposed in none of the Mn–Mn pairs at 3.20 Å, none at 3.30 Å and all at 4.55 Å)", "energy_meV_per_magnetic_atom": -47}, {"order": "spins opposed in none of the Mn–Mn pairs at 3.20 Å, all at 3.30 Å and all at 4.55 Å", "energy_meV_per_magnetic_atom": -15.4}, {"order": "parallel spins (0.2 μB on Os)", "energy_meV_per_magnetic_atom": 0}, {"order": "spins opposed in all of the Mn–Mn pairs at 3.20 Å, none at 3.30 Å and half at 4.55 Å (no moment on Os)", "energy_meV_per_magnetic_atom": 0.1}]}, "structure": {"cell": {"a": 6.464, "b": 6.379, "c": 6.492}, "sites": [["Pb", "2a", 0, 0, 0], ["Mn", "4l", 0, 0.5, 0.2554], ["Os", "2d", 0, 0, 0.5], ["O", "4g", 0.3228, 0, 0], ["O", "4h", 0.29, 0, 0.5], ["O", "8n", 0, 0.2031, 0.2772]], "relaxed_in": "r²SCAN+U (U = 1.7 eV on Mn)", "starting_structure": "a calculated one from the Alexandria database"}, "ground_state": {"method": "r²SCAN+U", "program": "dft", "energy_above_hull_meV_per_atom": 87}, "notes_on_the_results": {"notes": ["By their coarse meshes of k-points, the list's energies can be several meV off.", "Spins are parallel out to 3.32 Å, and opposed in all of the Mn–Mn pairs at 4.54 Å and in all at 5.54 Å. The spins form alternating (100) layers, 3.2 Å apart.", "This is the lowest state found from 17 collinear starts. The list's distances and energies, per Mn, are from rougher runs with fewer k-points, on the structure relaxed from parallel spins. With the two compared states relaxed and with the full k-points, this state lies 51 meV per Mn below parallel spins. The list leaves out further states, from +25 up.", "The electrons with a U may settle in several states, and this is the lowest that a search found in this cell.", "The crystal comes out as a metal with its U, which suits insulators: a U favours moments, and an order of charges or orbitals that would open a gap can be missed."]}}